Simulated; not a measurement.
{"series": "Exchange of hydroxide, oxide or water for C₃H₄O₄, to give W(VI) with 2 × malonate, at a net charge of q", "what_changes": "the net charge q, by protons", "about": "These values are gathered from the members' own records, and the series may have further members that aren't given here. A pair of members is compared in the methods that have both. The methods disagree on it if two put it in opposite orders, each by more than any stated margin, and it's otherwise too close to tell if one is within that margin. Signs are counted likewise. A percentage is null where the mean size is within the margin. Agreement between methods doesn't show that they're right.", "quantities": [{"quantity": "log₁₀ K of exchange, with 12 outer waters", "methods_and_checks": ["Single points in def2-TZVPD and SMD water, with any CCSD(T) in a local approximation (DLPNO) and near its basis limit, on B3LYP-D4's structures and vibrations of the lowest forms that a learned potential proposed, at 25 °C. Any CCSD(T) has ωB97M-V's outer waters. All methods share their arrangements, which scatter by about 6 kJ/mol a solute, so small differences between members may be chance. We found too few measured constants of this sort to check it. As a rough guide, this is the check of our binding constants. Against 553 binding constants that were measured, or follow from measured constants, ωB97M-V's values with 12 outer waters were 2.5 powers of ten off on average (50% of their mean size), with a mean error of +1.8."], "members": [{"member": "q = 0", "note": "[WO₂(C₃H₃O₄)(OH)(H₂O)] + C₃H₄O₄ ⇌ [WO₂(C₃H₃O₄)₂(H₂O)] + H₂O. Its record lists a doubt.", "ωB97M-V": -0.5, "PBE0-D3(BJ)": -1.1, "r²SCAN-D4": -1.2}, {"member": "q = −1", "note": "[WO₂(C₃H₂O₄)(OH)(H₂O)]⁻ + C₃H₄O₄ ⇌ [WO₂(C₃H₃O₄)₂(OH)]⁻ + H₂O.", "ωB97M-V": -3.1, "PBE0-D3(BJ)": -4.0, "r²SCAN-D4": -4.7}, {"member": "q = −2", "note": "[WO₂(C₃H₂O₄)(OH)₂]²⁻ + C₃H₄O₄ ⇌ [WO₂(C₃H₂O₄)₂]²⁻ + 2 H₂O.", "ωB97M-V": 2.1, "PBE0-D3(BJ)": 1.3, "r²SCAN-D4": 0.1}], "agreement": {"margin": 0.5, "all methods": {"on_each_member's_sign": {"agree": 1, "disagree": 0, "too_close_to_tell": 2}, "on_each_pair's_order": {"agree": 3, "disagree": 0}}, "PBE0-D3(BJ) against ωB97M-V": {"on_each_member's_sign": {"agree": 2, "disagree": 0, "too_close_to_tell": 1}, "on_each_pair's_order": {"agree": 3, "disagree": 0}, "mean_difference": -0.767, "mean_absolute_difference_as_percent_of_the_mean_size": 40.4, "mean_absolute_difference_in_changes_between_members_as_percent_of_their_mean_size": 5.8}, "r²SCAN-D4 against ωB97M-V": {"on_each_member's_sign": {"agree": 1, "disagree": 0, "too_close_to_tell": 2}, "on_each_pair's_order": {"agree": 3, "disagree": 0}, "mean_difference": -1.43, "mean_absolute_difference_as_percent_of_the_mean_size": 75.4, "mean_absolute_difference_in_changes_between_members_as_percent_of_their_mean_size": 25.0}}}, {"quantity": "log₁₀ K of exchange, with no outer waters", "methods_and_checks": ["Single points in def2-TZVPD and SMD water, with any CCSD(T) in a local approximation (DLPNO) and near its basis limit, on B3LYP-D4's structures and vibrations of the lowest forms that a learned potential proposed, at 25 °C. Each species' form was chosen by ωB97M-V, allowing for outer waters, and so needn't be its lowest without them, or in another method. We found too few measured constants of this sort to check it. As a rough guide, this is the check of our binding constants. Against 553 binding constants that were measured, or follow from measured constants, ωB97M-V's values with no outer waters were 9.3 powers of ten off on average (185% of their mean size), with a mean error of +9.3."], "members": [{"member": "q = 0", "note": "[WO₂(C₃H₃O₄)(OH)(H₂O)] + C₃H₄O₄ ⇌ [WO₂(C₃H₃O₄)₂(H₂O)] + H₂O. Its record lists a doubt.", "ωB97M-V": -4.0, "PBE0-D3(BJ)": -4.1, "r²SCAN-D4": -4.0, "LC-ωPBE-D3(BJ)": -4.2}, {"member": "q = −1", "note": "[WO₂(C₃H₂O₄)(OH)(H₂O)]⁻ + C₃H₄O₄ ⇌ [WO₂(C₃H₃O₄)₂(OH)]⁻ + H₂O.", "ωB97M-V": -1.1, "PBE0-D3(BJ)": 0.0, "r²SCAN-D4": 0.2, "LC-ωPBE-D3(BJ)": -0.6}, {"member": "q = −2", "note": "[WO₂(C₃H₂O₄)(OH)₂]²⁻ + C₃H₄O₄ ⇌ [WO₂(C₃H₂O₄)₂]²⁻ + 2 H₂O.", "ωB97M-V": 6.1, "PBE0-D3(BJ)": 6.7, "r²SCAN-D4": 6.3, "LC-ωPBE-D3(BJ)": 6.9}], "agreement": {"margin": 0.5, "all methods": {"on_each_member's_sign": {"agree": 2, "disagree": 0, "too_close_to_tell": 1}, "on_each_pair's_order": {"agree": 3, "disagree": 0}}, "PBE0-D3(BJ) against ωB97M-V": {"on_each_member's_sign": {"agree": 2, "disagree": 0, "too_close_to_tell": 1}, "on_each_pair's_order": {"agree": 3, "disagree": 0}, "mean_difference": 0.533, "mean_absolute_difference_as_percent_of_the_mean_size": 16.1, "mean_absolute_difference_in_changes_between_members_as_percent_of_their_mean_size": 11.9}, "r²SCAN-D4 against ωB97M-V": {"on_each_member's_sign": {"agree": 2, "disagree": 0, "too_close_to_tell": 1}, "on_each_pair's_order": {"agree": 3, "disagree": 0}, "mean_difference": 0.5, "mean_absolute_difference_as_percent_of_the_mean_size": 13.4, "mean_absolute_difference_in_changes_between_members_as_percent_of_their_mean_size": 12.9}, "LC-ωPBE-D3(BJ) against ωB97M-V": {"on_each_member's_sign": {"agree": 3, "disagree": 0}, "on_each_pair's_order": {"agree": 3, "disagree": 0}, "mean_difference": 0.367, "mean_absolute_difference_as_percent_of_the_mean_size": 13.4, "mean_absolute_difference_in_changes_between_members_as_percent_of_their_mean_size": 9.9}}}, {"quantity": "the product's shortest bond from the centre to that ligand, in Å", "methods_and_checks": ["B3LYP-D4 in C-PCM water, with no outer waters. Each species' form was chosen by ωB97M-V, allowing for outer waters, and so needn't be its lowest without them, or in another method."], "members": [{"member": "q = 0", "note": "In [WO₂(C₃H₃O₄)₂(H₂O)].", "B3LYP-D4": 1.962}, {"member": "q = −1", "note": "In [WO₂(C₃H₃O₄)₂(OH)]⁻.", "B3LYP-D4": 2.031}, {"member": "q = −2", "note": "In [WO₂(C₃H₂O₄)₂]²⁻.", "B3LYP-D4": 2.003}]}]}